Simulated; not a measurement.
{"fragment": "O", "formula": "O", "covered_by": "Si*, 21 in the cell, or 16.9 a nm²", "face": "tetragonal MoSi₂(112)", "about": "Part of a network of reactions for the thermal atomic layer deposition of MoSi2 on itself. The slab was cut from the crystal at rev-vdW-DF2's lattice (a = 3.215, c = 7.867 Å), and is 8.3 Å thick, with its lowest 57% of atoms held and Si outermost. In rev-vdW-DF2 it had the lowest surface energy of 19 endings of 9 low-index faces that aren't polar, each in its smallest cell, at chemical potentials midway between those of the film's equilibria with its two neighbouring solids. In rev-vdW-DF2's tests of this slab with Cl, CO and an adatom, a finer k-mesh than the energies' moved an energy of adsorption by up to 0.02 eV (1.8%), a wider cell (where the site was the same) by 0.03 eV (2.3%), and more held layers by 0.09 eV (7.4%), where the percentages are of those energies' mean size. Its outer atoms shift off their symmetric places, in patterns that lie within 0.02 eV a cell of one another. The film is taken to be this form of the crystal, though it may grow in another, or be amorphous.", "method": "Plane-wave PAW DFT in our DFT code. rev-vdW-DF2 made the structures and vibrations, from starts that learned potentials proposed, and r²SCAN+rVV10, optB88-vdW and RPBE are single points on those structures. optB88-vdW is close kin to rev-vdW-DF2, so their agreement shows little. RPBE has no dispersion, so it binds large fragments too weakly, to the slab and to each other. A star marks what is adsorbed. Energies are electronic, with no zero-point energy unless they say so. PET-MAD ran with D3 dispersion. The slab is Mo24Si60, with its lowest 48 atoms held, in a cell of 1.24 nm² by 25 Å, with a dipole correction. Its k-mesh is 2×2 shifted for structures and 3×3 for energies, which are extrapolated from a Gaussian smearing of 0.2 eV. Each energy had a search for lower electronic states. rev-vdW-DF2's also tested for a magnet, and the other methods have spin only where it found one. In a bond or a structure the slab's atoms are marked (s) and the layer's (l), and z is from the slab's highest atom under the layer alone. Atoms count as bonded within 1.22 times the sum of their covalent radii plus 0.1 Å, and hollows of different stacking aren't told apart. Wavenumbers are with the slab held still, so by the reduced mass the stretch of a bond to one of its atoms is too low, by up to about half where that atom is much the lighter. The layer is held still too, so the stretch of a heavy atom's bond to one of its light atoms can be several times too low. The layer serves as the surface. Its atoms stay near their places in the lowest arrangement found in which all touch the slab, and none of the slab's moves by over about 1.8 Å. Each energy is taken against that layer alone. Whatever the equation names is added to the whole layer. Whether such a layer would form, or last at a process's temperature, isn't tested here.", "the_layer_alone_in_rev-vdW-DF2": {"copies_by_their_bonds": {"Si to 1 Si": 10, "Si to 1 Mo and 2 Si": 5, "Si to 1 Mo and 3 Si": 2, "no bond to the slab": 2, "Si to 1 Mo and 1 Si": 1, "Si to 1 Mo and 4 Si": 1}, "contacts_of_bonding_length_between_copies": {"Si–Si": 33}, "it_rebuilds_the_face": "It moves atoms of the slab by up to about 1.6 Å."}, "known_errors": ["Against 9 binding energies of H, O and small molecules on Ru, Rh and Ir, derived from measurements, the mean absolute error was 0.33 eV (29% of the mean size) in rev-vdW-DF2, 0.49 (43%) in r²SCAN+rVV10, 0.33 (29%) in optB88-vdW and 0.29 (25%) in RPBE. In rev-vdW-DF2, all of them were too strong. RPBE's error is mostly that of NH₃ and two alkanes, which it binds too weakly or not at all. In rev-vdW-DF2, 7 differences between them of over 0.2 eV (0.61 on average) were 25% off, and 100% had the right sign. So rev-vdW-DF2 missed our pass mark (0.2 eV and 25%, with differences under 50% off and 85% right in sign). Trends between faces are barely tested. No measured case had a halogen, a precursor or a large ligand, or was on Mo or a compound.", "That check is of clean faces. Among spectators only two values were checked, water's binding among O on Ru and CO's barrier to burning among O on Rh (with 0.44 of a layer, against the measured 0.5), and the mean absolute error was 0.18 eV (20% of the mean size) in rev-vdW-DF2, 0.33 (37%) in r²SCAN+rVV10, 0.18 (21%) in optB88-vdW and 0.27 (30%) in RPBE. These are too few for a pass.", "A lower arrangement may exist. A fragment that is no step's reactant has seldom had such a start.", "Of 161 random states and tops on covered faces, a search twice as long from another seed found one lower by over 0.1 eV for 29 (18%), by 1.12 eV at most, and only a higher one for 25. It found one for 1 of the 2 that had none.", "In 14 random cases with no spin in the narrower cells, VASP's r²SCAN+rVV10 gave the saddles' heights over their two ends within 0.008 eV of this program's on average (1.0% of their mean size), and 0.04 eV at worst."], "search": "The learned potential PET-MAD relaxed 32 starts. Another learned potential relaxed the lowest again, with more starts. DFT relaxed 4 of the proposed structures.", "reaction": "H2O(g) → O* + H2(g)", "its_energy_eV": {"covered": {"rev-vdW-DF2": -1.7, "r²SCAN+rVV10": -1.9, "optB88-vdW": -1.88, "RPBE": -1.32, "range": "0.58 eV, 34% of their mean size (0.20 eV without RPBE)", "signs": "agree"}, "clean": {"rev-vdW-DF2": -0.89, "r²SCAN+rVV10": -0.9, "optB88-vdW": -1.02, "RPBE": -0.46}}, "rise_from_the_clean_face_eV": {"rev-vdW-DF2": -0.81, "r²SCAN+rVV10": -1.0, "optB88-vdW": -0.86, "RPBE": -0.85, "range": "0.19 eV, 22% of their mean size (0.19 eV without RPBE)", "signs": "agree"}, "in_rev-vdW-DF2": {"bonded": "O to 2 Si", "bonded_on_the_clean_face": "O to 1 Mo and 2 Si", "bonds_to_the_slab_Å": {"O1–Si(l)": [1.69, 1.7]}, "bader_charge_e": -1.62, "work_function_eV": {"the_layer_alone": 4.62, "with_it": 4.67}, "wavenumbers_cm-1": "208 424 677", "structure_Å": "O1 0.00 0.00 2.79; Si(l) -1.53 0.02 2.05; Si(l) 1.50 -0.44 2.14"}, "doubts": ["Some of these results are doubtful; see the notes after them."], "notes_on_the_results": {"doubts": ["O* moves distant atoms of the slab or the layer by up to 0.81 Å, so its energy may include a change of the face itself."]}, "run_times": ["a search for a fragment's layers with the learned potential PET-MAD (113 atoms): 2,237 s on 16 vCPUs (AMD EPYC).", "anneals by molecular dynamics, and relaxations with a learned potential, and not DFT (105 atoms): 147 s on one shared H100.", "relaxations with a learned potential, and not DFT, 2 runs (105 to 106 atoms): 1 to 8 s each on one shared H100.", "rev-vdW-DF2 relaxation of a slab in our DFT code, 9 runs (105 to 106 atoms): 73 to 446 s each on 16 vCPUs (AMD EPYC, Intel Xeon).", "rev-vdW-DF2 single point on a slab in our DFT code, with a search for lower electronic states, 5 runs (105 to 106 atoms): 20 to 293 s each on 16 vCPUs (AMD EPYC).", "a search for a fragment's poses with the learned potential PET-MAD (106 atoms): 124 s on 16 vCPUs (AMD EPYC).", "r²SCAN+rVV10 single point on a slab in our DFT code, with a search for lower electronic states, 3 runs (105 to 106 atoms): 116 to 188 s each on 16 vCPUs (AMD EPYC).", "optB88-vdW single point on a slab in our DFT code, with a search for lower electronic states, 3 runs (105 to 106 atoms): 30 to 123 s each on 16 vCPUs (AMD EPYC, Intel Xeon).", "RPBE single point on a slab in our DFT code, with a search for lower electronic states, 3 runs (105 to 106 atoms): 24 to 34 s each on 16 vCPUs (AMD EPYC).", "rev-vdW-DF2 force constants of an adsorbate by finite differences in our DFT code (106 atoms): 70 s on 16 vCPUs (AMD EPYC)."]}